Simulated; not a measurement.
{"film": "amorphous In–Ga–Zn oxide (In:Ga:Zn = 1:3:2)", "defect": "one or two trapped holes", "series": "Trapped holes in amorphous In–Ga–Zn oxide (In:Ga:Zn = 1:3:2), from site to site", "method": "Plane-wave PAW DFT in our DFT code, at the one k-point (¼, ¼, ¼) and at the film's own fixed lattice. r²SCAN found the structures, with the middle of a smooth cutoff at 330 eV in the searches and then at 540 eV. HSE06, DD-PBE0 and HISS are single points at those structures, at 510 eV. DD-PBE0 has 1/ε∞ = 0.294 of exact exchange, by the film's calculated ε∞, and HISS is a double range-separated hybrid. An even number of electrons was relaxed without spin, and then tested for a lower magnetic state in r²SCAN, but not in the hybrids. \"HSE06, relaxed\" is no single point, but has each structure converged again in HSE06. At each charge DFT relaxed starting structures about the site. Where a first round of those gave a form of the wanted sort, with an even number of electrons, a learned potential proposed more. The lowest form of that sort was taken, which needn't be the lowest in the cell. Where hops were searched, it then settled, step by step, into any lower minimum that it reaches with its charge kept, either over less than 0.2 eV or, if that minimum is no hop away, by a way no higher than its lowest hop. The film wasn't annealed about it. No atom comes or goes, and charge 0 is the perfect film. At +2 two O are bonded, as a peroxide. The first starts lay within about 3.5 Å of the chosen O, and were followed wherever they relaxed to. At +1 one hole is trapped, within 4.2 Å of the chosen O, and may lie on other atoms. A single hole counts as trapped if two atoms have at least 0.45 of its spin in r²SCAN, by Hirshfeld's moments. r²SCAN tends to spread a hole, and to distort the film too little about it. It may find none where a hybrid would, and the hybrids' single points may bind one too weakly. That, or a missed form, would make the correlation energy U too low. So a hole was also relaxed in HSE06 directly, with the metals pushed back from one O near the defect, and the spin set there. It began from r²SCAN's lowest minimum, or from the form with no hole, and r²SCAN's starts may include its result. In \"HSE06, relaxed\", levels and comparisons between sites take the lower of the two forms, unless that hole went over 4.2 Å away. Where it's over 0.1 eV the lower, those comparisons leave out the other methods' values that involve this charge, as a film's means always do. They leave out those values in every method where HSE06's hole didn't stay at the defect, and r²SCAN's lies over 0.2 eV above one that spread or went elsewhere. A formation energy has the Fermi level at the same method's conduction edge and has Kumagai and Oba's correction for a charge's images. A level (q/q′) is the Fermi level at which those charges' lowest forms tie. Unless they say otherwise, levels are counted from the same method's conduction edge in the perfect cell, with its atoms at rest, so a positive one is in the band. The valence edge is that cell's highest filled level, and a level under it means that the holes would rather be in the band. Two charges' forms may lie at different places, and what is calculated from both then includes the energy of that move. The edges are from a 2×2×2 mesh through Γ. Electrons that spread over more than a quarter of the atoms are the band's, and give no value. Atoms' charges and spins, lengths and harmonic wavenumbers are r²SCAN's, the last with all but the defect's own atoms held. A free energy adds the ideal gases, those atoms' modes and an O₂'s spin states, less the chosen O's three modes for each O of the film that those atoms include or replace, and no other change in the film's vibrations or edges. To see whether the glass itself had relaxed, each of r²SCAN's forms was undone and relaxed, which can miss a gain. A form one hop away wasn't, and may include one. It's the end of a hop that was recorded, and others may end lower. In, Ga and Zn count as bonded to O, F or N within 2.65, 2.35 and 2.5 Å, and to Cl within 0.35 more. Two anions are bonded within 2.1 Å, or 2.3 with Cl. A metal's count of O leaves out an added O₂. Its bond to O is broken or made if it passes that length by 0.15 Å on both sides. Coordinates are in Å from the middle of the defect's anions, or from the O that has most of a lone hole, as are a form's distances to the chosen site and to other forms. The film's change leaves out any atom that is added or taken out, with its bonds.", "film's_making": "The film is modelled by 8 cubic, periodic and stoichiometric cells of 168 atoms, with no surface and no hydrogen of their own. A learned potential cooled each from a melt, at 10 K/ps from 1,900 to 700 K, at no pressure. r²SCAN relaxed the cells to zero pressure, though a cube keeps a shear stress of about 1 GPa, and aged them: it put a vacancy (neutral, and +2) or a proton at each O, or a hydride beside each metal atom, relaxed, undid that and relaxed again, and kept any form that was over 0.04 eV lower with no O–O or metal–metal bond. A wider search can still find lower ones. A sputtered or ALD film isn't made so, and its structure may differ.", "known_errors": "At 30 sites of ten such defects in three compositions, r²SCAN's search was repeated with up to twice the starts and other random shakes. Of their 55 forms, 51 kept their energy within 0.05 eV. The other four differed by 0.3 to 0.5 eV (20 to 35% of r²SCAN's mean gap), two each way, so a search can miss a lower form. In cells four times as large, relaxed again in r²SCAN at the lower cutoff and with no new search, 55 formation energies moved by 0.13 eV, and 39 levels by 0.12 (root mean squares; both about 9% of that gap). Those of charged added O, of two holes and of two trapped electrons moved by up to 0.5. One lone hole spread further there. At the same structures, 16 r²SCAN levels differed in VASP by 0.04 eV, and 47 formation energies by 0.08 (root mean squares; 3 and 6% of that gap). From each method's conduction edge, 27 two-electron levels of added O, and of N, F or Cl in an O's place, lay on average 0.60 eV higher in r²SCAN than in the RPA with G₀W₀'s edge, and 0.42 higher in HSE06 (20 and 14% of G₀W₀'s gap). DD-PBE0's and HISS's differed from the RPA's by 2 and 4% of it (root mean squares).", "lab_check": "No energy or level of this defect in an amorphous film was compared with a measurement, so those and their trends with composition are unchecked. We found no sound measured energy of a peroxide of In, Ga or Zn. In crystals, the enthalpies of making Li₂O₂, SrO₂ and BaO₂ from their metals' oxides and O₂ were compared with measured ones, at 298 K and with r²SCAN's harmonic modes. HSE06's were too high by 0.29 eV for each added O (a root mean square; 49% of their size), which misses our bar of 0.2 eV, DD-PBE0's by 49%, HISS's by 41% and r²SCAN's by 27%. HSE06's changes between metals were off by 17% of the measured changes, within our bar of 50%. In crystalline β-Ga₂O₃ a spin resonance is put down to a hole that traps itself on one O, though that is disputed. r²SCAN's search found none there, which is a miss. HSE06's direct relaxation was added after that, and so doesn't count, but traps one, with its level 0.14 eV (3% of the gap) over the valence edge. HSE06's gap of amorphous InGaZnO₄ is 21% under measured ones, and DD-PBE0's and HISS's are 8 to 9% over.", "cell": {"atoms": "In12 Ga36 Zn24 O96", "side_Å": 12.77, "film's_density_g/cm³": 5.48}, "site": "cell 6, site 144, an O that was chosen for having the largest share of its cell's highest filled level in r²SCAN", "that_O_in_the_perfect_film": {"its_metals_(and_how_many_O_each_has)": "Ga at 1.84 Å (5 O), Ga at 1.86 Å (5 O), Zn at 1.97 Å (5 O)", "Bader_charge_e": -1.31, "electron's_potential_energy_over_the_mean_at_O_eV": 0.94, "atoms_within_3.5_Å_of_it_xyz": "O 0.00 0.00 0.00; Ga -1.02 -1.43 -0.57; Ga 1.85 -0.09 0.18; Zn -1.03 1.50 -0.76; O -2.56 -0.28 0.21; O -1.10 0.11 -2.43; O 2.11 0.32 -1.70; O 0.41 -2.01 -1.87; O -0.52 0.17 2.73; O 1.98 1.42 1.35; O 1.89 -1.93 0.81; Ga 0.74 -0.41 -2.75; O -1.00 -2.57 0.96; Ga -2.17 -0.19 2.01; O -0.51 2.88 0.63; In 0.39 2.10 2.41; O 0.20 2.71 -2.08; Ga 0.64 -2.95 1.72"}, "cell's_gap_eV": {"r²SCAN": 1.71, "HSE06": 2.84, "DD-PBE0": 3.98, "HISS": 3.83, "HSE06, relaxed": 2.96}, "calculated_static_permittivity_in_the_correction": 11.3, "charges": [{"charge": "+2", "starting_structures": "44, of which 1 shared their charge with a band, or had no bond to hold it", "it_is": "a peroxide ion", "bonds": ["O–O at 1.493 Å"], "its_anions": [{"atom": "O", "its_metals_(and_how_many_O_each_has)": "Ga at 1.87 Å (4 O), In at 2.21 Å (6 O)", "Bader_charge_e": -0.72}, {"atom": "O", "its_metals_(and_how_many_O_each_has)": "Zn at 1.92 Å (5 O), In at 2.56 Å (6 O)", "Bader_charge_e": -0.68}], "from_the_chosen_site_Å": 3.05, "film's_change": {"furthest_move": "O by 2.77 Å", "move_over_0.5_Å": "2 O", "bonds_broken": "2 Ga–O and 1 Zn–O", "bonds_made": "1 Ga–O"}, "atoms_within_3.5_Å_xyz": "O 0.50 0.55 0.08; O -0.50 -0.55 -0.08; In 1.36 -0.70 1.68; Ga 1.34 1.03 -1.53; Zn -0.55 -1.37 -1.82; O -0.11 0.19 2.77; O 2.65 -1.32 0.19; O 0.92 -0.23 -2.82; O -2.00 2.07 -1.24; O 0.51 -2.69 1.71; Ga -1.87 -0.11 2.67; O 0.92 2.82 -1.44; Ga -1.23 -2.89 1.11; Ga -3.12 1.33 0.00; O -2.67 1.24 1.77; Ga -0.72 3.32 -0.68", "its_own_atoms'_wavenumbers_cm⁻¹": [869, 567, 436, 301, 239, 161], "formation_energy_eV": {"r²SCAN": 3.61, "HSE06": 4.07, "DD-PBE0": 5.07, "HISS": 5.04, "HSE06, relaxed": 4.13}, "of_which_the_images'_correction_in_r²SCAN_eV": 0.49}, {"charge": "+1", "starting_structures": "11, of which 1 spread the hole over many atoms", "atoms_with_at_least_0.1_of_the_hole's_spin": [{"atom": "O", "its_metals_(and_how_many_O_each_has)": "Ga at 1.93 Å (5 O), Ga at 1.94 Å (6 O), Zn at 2.09 Å (6 O)", "Bader_charge_e": -0.91, "spin": 0.62}, {"atom": "O", "its_metals_(and_how_many_O_each_has)": "Ga at 1.85 Å (4 O), In at 2.15 Å (5 O), In at 2.19 Å (5 O)", "Bader_charge_e": -1.24, "spin": 0.12, "from_the_first_Å": 2.59}, {"atom": "O", "its_metals_(and_how_many_O_each_has)": "Ga at 1.89 Å (5 O), Ga at 1.93 Å (5 O), Zn at 1.98 Å (4 O)", "Bader_charge_e": -1.26, "spin": 0.12, "from_the_first_Å": 2.58}], "from_the_chosen_site_Å": 0.06, "film's_change": {"furthest_move": "O by 0.17 Å"}, "atoms_within_3.5_Å_xyz": "O 0.00 0.00 0.00; Ga 1.91 -0.11 0.23; Ga -1.08 -1.45 -0.70; Zn -1.20 1.51 -0.80; O -2.56 -0.25 0.14; O 1.95 0.31 -1.65; O -1.10 0.00 -2.34; O -0.51 0.14 2.53; O 1.96 1.42 1.34; O 1.88 -1.93 0.79; O 0.40 -2.07 -1.87; O -1.02 -2.55 0.87; O -0.55 2.82 0.59; Ga -2.24 -0.18 1.96; Ga 0.75 -0.52 -2.85; In 0.37 2.14 2.39; O 0.12 2.66 -2.13; Ga 0.59 -2.97 1.65", "formation_energy_eV": {"r²SCAN": 1.74, "HSE06": 2.23, "DD-PBE0": 2.74, "HISS": 2.77, "HSE06, relaxed": 2.25}, "of_which_the_images'_correction_in_r²SCAN_eV": 0.14, "the_hole_as_it_relaxed_in_HSE06_directly,_with_that_method's_lengths_and_spins": {"atoms_with_at_least_0.1_of_the_hole's_spin": [{"atom": "O", "its_metals_(and_how_many_O_each_has)": "Ga at 1.94 Å (5 O), Ga at 1.96 Å (6 O), Zn at 2.13 Å (6 O)", "spin": 0.74}, {"atom": "O", "its_metals_(and_how_many_O_each_has)": "Ga at 1.88 Å (5 O), Ga at 1.92 Å (5 O), Zn at 1.98 Å (4 O)", "spin": 0.1, "from_the_first_Å": 2.53}], "from_the_chosen_site_Å": 0.08, "from_the_other_charges'_forms_Å": {"+2": 3.1}, "film's_change": {"furthest_move": "O by 0.18 Å"}, "formation_energy_eV": {"HSE06, relaxed": 2.25}}}], "between_the_charges'_forms_in_r²SCAN_Å": {"+2 and +1": 3.0}, "levels_from_the_conduction_edge_eV": {"(+2/0)": {"r²SCAN": -1.81, "HSE06": -2.04, "DD-PBE0": -2.54, "HISS": -2.52, "HSE06, relaxed": -2.07}, "(+2/+1)": {"r²SCAN": -1.87, "HSE06": -1.84, "DD-PBE0": -2.33, "HISS": -2.27, "HSE06, relaxed": -1.88}, "(+1/0)": {"r²SCAN": -1.74, "HSE06": -2.23, "DD-PBE0": -2.74, "HISS": -2.77, "HSE06, relaxed": -2.25}}, "those_levels_over_the_valence_edge_eV": {"(+2/0)": {"r²SCAN": -0.1, "HSE06": 0.8, "DD-PBE0": 1.45, "HISS": 1.31, "HSE06, relaxed": 0.89}, "(+2/+1)": {"r²SCAN": -0.16, "HSE06": 1.0, "DD-PBE0": 1.65, "HISS": 1.56, "HSE06, relaxed": 1.08}, "(+1/0)": {"r²SCAN": -0.04, "HSE06": 0.61, "DD-PBE0": 1.24, "HISS": 1.06, "HSE06, relaxed": 0.71}}, "correlation_energy_U,_the_second_electron's_level_less_the_first's_eV": {"r²SCAN": 0.13, "HSE06": -0.4, "DD-PBE0": -0.42, "HISS": -0.5, "HSE06, relaxed": -0.38}, "notes": ["In r²SCAN the level (+2/0) is under the valence edge, so that charge's holes would rather be in the band.", "In r²SCAN the level (+2/+1) is under the valence edge, so that charge's holes would rather be in the band.", "In r²SCAN the level (+1/0) is under the valence edge, so that charge's holes would rather be in the band."], "note_on_the_runs": "A run of rough relaxations has up to four, with the time of all and the steps of the longest.", "run_times": ["rough r²SCAN relaxations of a search, in our DFT code, 31 runs (168 atoms): 160 to 2,760 s each on 4 vCPUs (AMD EPYC, Intel Xeon).", "relaxations with a learned potential, and not DFT (168 atoms): 5 s on one shared H100.", "r²SCAN relaxation and single point, in our DFT code, 3 runs (168 atoms): 158 to 857 s each on 8 vCPUs (AMD EPYC, Intel Xeon).", "single points in HSE06, DD-PBE0, HISS, with the search for lower states, in our DFT code, 2 runs (168 atoms): 63 to 120 s each on one H100.", "HSE06 relaxation and single point, in our DFT code, 3 runs (168 atoms): 35 to 58 s each on one H100.", "r²SCAN force constants by finite differences, in our DFT code, 2 runs (168 atoms): 344 to 373 s each on 8 vCPUs (AMD EPYC, Intel Xeon).", "rough r²SCAN relaxations of a search, in our DFT code (168 atoms): 54 s on 8 vCPUs (AMD EPYC).", "single points in HSE06, DD-PBE0, HISS, with the search for lower states, in our DFT code (168 atoms): 40 s on one H200.", "HSE06 relaxation and single point, in our DFT code (168 atoms): 32 s on one H200.", "single points in r²SCAN, HSE06, DD-PBE0, HISS, with the search for lower states, in our DFT code (168 atoms): 119 s on one H200.", "single points in HSE06, with the search for lower states, in our DFT code (168 atoms): 43 s on one H200."]}